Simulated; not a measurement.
{"formula": "La2MnGe4", "space_group": "Amm2", "property": "plasma frequency and Fermi velocity", "method": {"name": "r²SCAN", "program": "The DFT code and BoltzTraP2 26.3.1", "known_error": "In our tests on 28 metals, its plasma frequencies missed the measured ones by 13% in the median and were mostly too high, most of all in the magnets Fe and FeSn, at 1.7 and 2.6 times the measured."}, "notes": ["BoltzTraP2 interpolated the bands from 492 irreducible k-points. The sums over the Fermi surface are at 300 K, without spin–orbit coupling. The plasma frequency is Drude's, unscreened. All electrons are taken to have one mean free path λ, which isn't calculated. Correlations that make electrons heavier are left out.", "These are the figures of the magnetic order that is given, and can change much with that order.", "The remaining notes are on the crystal's structure and ground state.", "r²SCAN can give a metal moments that are too large, or that the real one lacks, and can choose the wrong order."], "caution": "The crystal's structure or ground state is in some doubt; see the notes after the results.", "structure": {"cell": {"a": 4.2, "b": 4.406, "c": 17.355}, "sites": [["La", "2a", 0, 0, 0], ["La", "2b", 0.5, 0, 0.2123], ["Mn", "2a", 0, 0, 0.7942], ["Ge", "2a", 0, 0, 0.3638], ["Ge", "2a", 0, 0, 0.6492], ["Ge", "2b", 0.5, 0, 0.5632], ["Ge", "2b", 0.5, 0, 0.8668]], "relaxed_in": "r²SCAN", "starting_structure": "a calculated one, made by putting other elements into a structure from the Materials Project or the Crystallography Open Database and relaxing it with the learned potential PET-OMat"}, "values": {"plasma_frequency_eV": 2.75, "rms_fermi_velocity_1e5_m_per_s": 4.27, "resistivity_times_mean_free_path_1e-16_ohm_m2": 29.9, "lowest_plasma_frequency_eV": 1.65, "highest_plasma_frequency_eV": 3.26, "resistivity_times_mean_free_path_along_best_axis_1e-16_ohm_m2": 21.5, "resistivity_times_mean_free_path_along_worst_axis_1e-16_ohm_m2": 64.4}, "ground_state": {"method": "r²SCAN", "program": "dft", "energy_above_hull_meV_per_atom": 48, "magnetic_order": "antiferromagnetic"}, "notes_on_the_results": {"notes": ["The plasma frequency is 3.26 eV along a, 3.06 along b and 1.65 along c, with a root mean square of 2.75. On their own k-mesh, these sums have 0.37 states per eV and atom at the Fermi level.", "The resistivity times λ is 21.5 × 10⁻¹⁶ Ω m² along a, 26.1 along b and 64.4 along c, with a harmonic mean of 29.9.", "The remaining notes are on the crystal's structure and ground state.", "In its magnetic order, a distortion shifts atoms by up to 0.04 Å, which is averaged out in the structure that is given."]}, "run_times": {"this_property": ["r²SCAN single point with band energies, 5 runs (14 atoms, 294 k-points, spin-polarised): from 59 s (bands at 77 k-points) to 2.8 min (bands at 320 k-points) on 16 vCPUs (AMD EPYC), summing to 10 min.", "BoltzTraP2, band interpolation and Boltzmann transport, 3 runs (14 atoms, 14 bands): from 5 s (77 irreducible k-points) to 7 s (492 irreducible k-points) on 4 vCPUs (AMD EPYC), summing to 17 s.", "Together these used 2.8 vCPU-hours."]}}